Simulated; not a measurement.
{"formula": "BaSi4O9", "space_group": "P-6c2", "property": "Seebeck coefficient against doping and temperature", "of": {"carriers": "holes"}, "method": {"name": "Boltzmann equation at a constant relaxation time, on HSE06's bands with spin–orbit coupling, as our own script fitted them to its levels and r²SCAN's", "program": "The DFT code and BoltzTraP2 26.3.1", "known_error": "In our only tests with gaps over 1 eV in r²SCAN, on three oxides and TiCoSb, whose gaps reach 2.2 eV, it fell short of all 14 measured coefficients, typically by a third. Our checks add no k-points between the lines that a note describes, so a value can occasionally be off by several times what they show, above all where many bands cross near an edge, as in a supercell."}, "notes": ["Each mass is that of one parabolic band with as many holes and the same conductivity or Seebeck coefficient.", "The values without an axis are for grains of all orientations side by side.", "While one sign of carrier conducts, the coefficient depends on how the relaxation time changes with energy, and not on its length. The second set of values has scattering in proportion to the density of states, which in doped crystals missed measurements by more, nearly always falling short, and sometimes had the wrong sign.", "Doping only moves the Fermi level in the static crystal's bands, which is crude at 10²¹ per cm³. Phonon drag and polarons are left out, and whether the crystal can be so doped or so heated isn't calculated.", "The remaining notes are on the crystal's structure and ground state.", "The gap in r²SCAN is typically 20 to 30% too narrow, by our tests."], "caution": "Some of these results are doubtful; see the notes after them.", "values": {"net_doping_per_cm3": [1e+18, 1e+19, 1e+20, 1e+21], "seebeck_coefficient_microvolt_per_K": {"300 K": [690, 491, 293, 102], "600 K": [758, 559, 361, 170], "900 K": [801, 602, 404, 210]}, "seebeck_coefficient_with_scattering_by_density_of_states_microvolt_per_K": {"300 K": [684, 485, 288, null], "600 K": [733, 535, 336, 136], "900 K": [767, 568, 370, 172]}, "seebeck_coefficient_by_axis_microvolt_per_K": {"a": {"300 K": [675, 477, 278, 84], "600 K": [729, 531, 332, 135], "900 K": [763, 564, 366, 168]}, "c": {"300 K": [696, 498, 299, 108], "600 K": [767, 569, 371, 180], "900 K": [811, 613, 414, 220]}}, "conductivity_over_relaxation_time_1e18_per_ohm_m_s": {"300 K": [0.011, 0.11, 1.1, 11], "600 K": [0.01, 0.1, 1.0, 9.7], "900 K": [0.0092, 0.092, 0.91, 8.7]}, "conductivity_over_relaxation_time_by_axis_1e18_per_ohm_m_s": {"a": {"300 K": [0.0051, 0.05, 0.49, 4.1], "600 K": [0.0038, 0.038, 0.38, 3.3], "900 K": [0.0029, 0.029, 0.29, 2.5]}, "c": {"300 K": [0.024, 0.24, 2.4, 23], "600 K": [0.023, 0.23, 2.3, 22], "900 K": [0.022, 0.22, 2.2, 21]}}, "fermi_level_below_the_valence_band_top_eV": {"300 K": [-0.15, -0.09, -0.03, 0.06], "600 K": [-0.35, -0.23, -0.11, 0.03], "900 K": [-0.56, -0.39, -0.21, -0.01]}, "conductivity_mass_in_electron_masses": {"300 K": [2.5, 2.5, 2.5, 2.7], "600 K": [2.7, 2.7, 2.8, 2.9], "900 K": [3.1, 3.1, 3.1, 3.2]}, "seebeck_mass_in_electron_masses": {"300 K": [4.6, 4.6, 4.5, 3.7], "600 K": [3.9, 3.9, 3.8, 3.7], "900 K": [3.6, 3.6, 3.6, 3.5]}, "highest_power_factor_over_relaxation_time_1e10_W_per_m_K2_s": {"300 K": 14, "600 K": 28, "900 K": 38}, "doping_at_that_power_factor_per_cm3": {"300 K": 4e+20, "600 K": 1e+21, "900 K": 1e+21}, "seebeck_coefficient_at_that_power_factor_microvolt_per_K": {"300 K": 172, "600 K": 170, "900 K": 210}, "gap_of_these_bands_eV": 6.19}, "structure": {"cell": {"a": 6.511, "c": 9.376}, "sites": [["Ba", "2a", 0, 0, 0], ["Si", "2c", "1/3", "2/3", 0], ["Si", "6k", 0.4544, 0.0328, 0.25], ["O", "6k", 0.4024, 0.2567, 0.25], ["O", "12l", 0.1103, 0.4395, 0.107]], "relaxed_in": "r²SCAN", "starting_structure": "a calculated one from the Materials Project"}, "ground_state": {"method": "r²SCAN", "program": "dft", "energy_above_hull_meV_per_atom": 9, "magnetic_order": "none"}, "notes_on_the_results": {"notes": ["The bands are r²SCAN's, corrected by a fit to HSE06's own levels at 36 k-points. Near the edges the fit misses a point that is left out of it by about 1 meV, on average.", "The bands have a gap of 6.19 eV, against a gap of 5.05 eV in r²SCAN with spin–orbit coupling.", "Within 0.3 eV of their top, the valence bands have maxima at M (3 valleys, with one spin), at M (one valley, with one spin), at K (2 valleys, 0.12 eV lower) and at Γ (one valley, 0.26 eV lower). Valleys with a barrier of under 15 meV between them count as one. Where the coupling parts the spins, a valley that is named for a point may lie beside it. Where two bands cross, the interpolation can make the crossing look like a valley.", "The sums count the calculated bands' states within 1.2 eV of the band edges, with BoltzTraP2's limit on the Fermi function's argument (fd._FD_XMAX) set to 60. For the second set, our script finds the mean squared velocity at each energy in bins of 0.005 meV, on up to eight randomly shifted k-meshes.", "BoltzTraP2 interpolated the bands from 207 k-points that symmetry leaves distinct, and misses further points near the edges by about 1 meV. The crystal's lattice planes lie up to 9.4 Å apart, so each k-point near a band edge was put on a line of 16 across the zone, at right angles to those planes. As a check, the sums were repeated with lines of half as many, and with a Fourier series that is smoother from one line to the next, each time with other random shifts. That changes the given tables of Seebeck coefficients and conductivities by 3% or less, with a coefficient's size taken as at least 86 μV/K and at most 500. Any that it changes by over 5%, or doesn't give, is null, as is an axis's coefficient wherever its conductivity is. So is any mass or power factor that rests on one, or itself changes by over 10%, or whose best doping isn't settled.", "The highest power factor is sought among the dopings of 10¹⁷ to 10²¹ per cm³ that give the coefficient the carriers' own sign, and leave the Fermi level within 0.5 eV of the gap. At 600 and 900 K it is still rising at one of those limits."]}, "run_times": {"this_property": ["r²SCAN+SOC single point with band energies, 7 runs (28 atoms, 48 k-points): from 39 s (bands at 13 k-points) to 3.8 min (bands at 51 k-points) on 16 vCPUs, summing to 14 min.", "Gaussian-process model of a hybrid's correction to the bands, 3 runs: 1 to 2 s each on 4 vCPUs (AMD EPYC), summing to 5 s.", "HSE06+SOC single point with band energies, 4 runs (28 atoms, 18 k-points, light settings): from 2.9 min (bands at 6 k-points) to 20 min (bands at 9 k-points) on 32 vCPUs (AMD EPYC), summing to 34 min.", "BoltzTraP2, band interpolation and Boltzmann transport, 3 runs (28 atoms, 18 bands): from 35 s (139 irreducible k-points) to 40 s (207 irreducible k-points) on 4 vCPUs (AMD EPYC), summing to 1.9 min.", "BoltzTraP2, band interpolation and search for valleys (28 atoms, 18 bands, 90 irreducible k-points): 4 s on 4 vCPUs (AMD EPYC).", "Together these used 22 vCPU-hours."]}}